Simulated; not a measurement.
{"property": "adsorption energy", "adsorbate": "SiPh(OMe)3", "adsorbate_name": "trimethoxy(phenyl)silane", "adsorbate_formula": "C9H14O3Si", "surface": "bare β-Mo₂N(001)", "definition": "The energy of the slab with one adsorbate, less those of the relaxed clean slab and the free adsorbate, so that a negative one means binding. It has no zero-point, thermal or spin–orbit term.", "method": "Plane-wave PAW DFT, with a dipole correction and Gaussian smearing of 0.2 eV, extrapolated to none. r²SCAN+rVV10 relaxed the slabs at a cutoff of 570 eV with a shifted 2×2 mesh, and their energies are single points with a Γ-centred 3×3 mesh. rev-vdW-DF2 and vdW-DF2 each relaxed the lowest structure and its references again, with no search of its own (so a looser form may be lower in it) and with the slab scaled to its own lattice, at 510 eV (570 for vdW-DF2). The free adsorbate is in a box, at Γ with 0.01 eV of smearing, relaxed from a conformer that the learned potential OrbMol chose. The DFT code's cutoffs are the middle of a smooth edge, and its single points have its search for lower electronic states. The slab's runs have no spin, though r²SCAN+rVV10 would lower the clean one's free energy at this smearing by 0.04 eV by making it magnetic, which is probably an artefact.", "slab": "The slab was cut from the bulk crystal, with 4 atomic layers. The lowest 2 are held at the bulk's places. The best arrangements from annealing with the learned potential PET-MAD-S were at most 0.01 eV lower in DFT. Its cell has 64 Mo and 32 N, and one adsorbate on one side, which is 0.69 per nm².", "search": "The learned potential PET-MAD with D3 and another learned potential proposed poses from 240 starts and 64 further moves. DFT took a few steps in 10 trials, and went on to relax 3. The search was for the whole molecule, and didn't look for its reactions, whose products may lie much lower. Starts were put in contact, so a barrier may lie between the gas and a structure here.", "known_errors": "Against 5 measured energies of small molecules on RuO₂, IrO₂ and TiN, r²SCAN+rVV10 failed our check. It missed them by 0.47 eV on average (41% of their mean), mostly binding too strongly. The other methods' errors in the energies were 31% in rev-vdW-DF2, 17% in vdW-DF2 and 36% in RPBE. None of those adsorbates had Si. Against the RPA on its own structures, on Cu, Ru, Mo and TiN, r²SCAN+rVV10 bound molecules more strongly by 0.42 eV on average (44%, in 38 cases), and atoms and radicals by 0.45 eV (12%, in 17). rev-vdW-DF2 did so by 21% and 13%. In 70 random cases, two searches that were at least as thorough as this one differed by over 0.05 eV in five (by up to 1.2 eV, or about 50%), and in a sixth only one of them found a minimum with the molecule whole. So a lower structure is missed in a few per cent or more. In 25 cases, 1.3 to 2 times the area moved the energy by 0.02 eV on average (1%), and 0.19 at most. On ten metallic faces two more held layers moved CO's and O's energies by 0.06 eV on average (2%), and by 0.13 at most.", "notes": ["The energies here count from a higher, metastable form."], "adsorption_energy_eV": {"r²SCAN+rVV10": -4.51, "rev-vdW-DF2": -4.0, "vdW-DF2": -2.25}, "agreement": "The 3 functionals agree on the sign. They span 2.26 eV, or 50% of r²SCAN+rVV10's value.", "log10_of_the_desorption_rate_per_s": {"about": "Only an estimate, which takes the binding energy for the barrier. Its prefactor of 1e16 per second is assumed, and could be off by two or three powers of ten. Each 0.1 eV of error in the energy is about another, and r²SCAN+rVV10 mostly binds too strongly, so the true rate is probably higher, and may lie outside the range. A reaction may come first.", "150 °C": {"r²SCAN+rVV10": -38, "range_over_the_functionals": [-38, -11]}, "300 °C": {"r²SCAN+rVV10": -24, "range_over_the_functionals": [-24, -4]}}, "in_r²SCAN+rVV10": {"geometry": {"about": "A bond here is a distance within 0.4 Å of the sum of two covalent radii, or 0.3 Å with H.", "binding": "6 of its C are each bonded to 1 Mo of the surface; 2 of its O are each bonded to 1 Mo of the surface.", "bonds_to_the_surface": {"adsorbate C (which had bonds to 2 C and 1 H) to surface Mo (which had 2 N among its neighbours)": {"ang": [2.2, 2.27], "bond_index_ICOBI": [0.56, 0.52]}, "adsorbate C (which had bonds to 2 C and 1 H) to surface Mo (which had 3 N among its neighbours)": {"ang": [2.32, 2.42, 2.56], "bond_index_ICOBI": [0.4, 0.33, 0.24]}, "adsorbate O (which had bonds to 1 C and 1 Si) to surface Mo (which had 3 N among its neighbours)": {"ang": [2.26], "bond_index_ICOBI": [0.26]}, "adsorbate O (which had bonds to 1 C and 1 Si) to surface Mo (which had 2 N among its neighbours)": {"ang": [2.28], "bond_index_ICOBI": [0.23]}, "adsorbate C (which had bonds to 2 C and 1 Si) to surface Mo (which had 3 N among its neighbours)": {"ang": [2.45], "bond_index_ICOBI": [0.28]}}, "height_of_its_lowest_C_over_the_outermost_Mo_and_N_ang": 1.89, "its_most_changed_bonds_free_and_adsorbed_ang": {"C–C": [[1.389, 1.486], [1.4, 1.496], [1.389, 1.479], [1.39, 1.458]], "Si–O": [[1.629, 1.684], [1.626, 1.669], [1.637, 1.636]], "Si–C": [[1.85, 1.823]]}, "largest_move_in_the_slab_but_for_H_ang": {"N": 0.48}, "shortest_distance_to_its_periodic_images_ang": 3.75}, "parts_of_the_energy_eV": {"straining_the_slab": 0.82, "straining_the_adsorbate": 2.19, "between_its_periodic_images_without_the_slab": 0.0, "joining_the_two_in_those_shapes": -7.52}, "rVV10's_term_within_the_whole_eV": -1.21, "bader_charges_e": {"net_on_the_adsorbate's_atoms": -1.24, "at_its_closest_bonds_before_and_after": {"adsorbate O (which had bonds to 1 C and 1 Si)": [-1.41, -1.41], "surface Mo (which had 2 N among its neighbours)": [0.62, 0.91], "adsorbate C (which had bonds to 2 C and 1 Si)": [-0.73, -1.02], "adsorbate C (which had bonds to 2 C and 1 H)": [-0.01, -0.21]}}, "dipole_of_the_free_adsorbate_debye": 0.9, "work_function_clean_and_covered_eV": [3.79, 2.94], "d_band_centre_of_the_clean_site_from_the_fermi_level_eV": {"Mo": -0.34}, "other_relaxed_structures": [{"binding": "6 of its C are each bonded to 1 Mo of the surface; 2 of its O are each bonded to 1 Mo of the surface.", "closest_bonds": ["adsorbate C (which had bonds to 2 C and 1 H) to surface Mo (which had 2 N among its neighbours), 2.21 Å", "adsorbate C (which had bonds to 2 C and 1 H) to surface Mo (which had 2 N among its neighbours), 2.27 Å"], "energy_from_the_same_zero_eV": -4.38}, {"binding": "2 of its O are each bonded to 1 Mo of the surface; 6 of its C are each bonded to 1 Mo of the surface; its Si is bonded to 1 N of the surface.", "closest_bonds": ["adsorbate O (which had bonds to 1 C and 1 Si) to surface Mo (which had 3 N among its neighbours), 2.10 Å", "adsorbate O (which had bonds to 1 C and 1 Si) to surface Mo (which had 3 N among its neighbours), 2.10 Å"], "energy_from_the_same_zero_eV": -4.18}], "structure": {"about": "In Å, from the slab's nearest atom, with z along the outward normal.", "cell_ang": [[12.014, 0.0, 0.0], [0.0, 12.014, 0.0], [0.0, 0.0, 30.0]], "adsorbate": ["Si -1.65 -1.81 2.82", "C -0.28 0.47 2.13", "C -0.13 1.93 2.31", "C -1.25 2.78 2.36", "C -2.61 2.28 2.21", "C -2.80 0.80 2.26", "C -1.67 -0.09 2.22", "H 0.49 -0.11 2.65", "H 0.80 2.28 2.75", "H -1.12 3.79 2.75", "H -3.37 2.85 2.75", "H -3.72 0.45 2.71", "C -1.41 -0.81 5.32", "O -1.69 -1.89 4.45", "H -1.64 0.15 4.85", "H -2.03 -0.92 6.22", "H -0.36 -0.82 5.62", "C -3.22 -3.98 3.15", "O -2.88 -2.84 2.34", "H -4.15 -4.39 2.75", "H -3.35 -3.66 4.19", "H -2.43 -4.73 3.08", "C 0.87 -2.84 3.22", "O -0.27 -2.65 2.36", "H 1.64 -2.10 2.97", "H 0.57 -2.73 4.26", "H 1.26 -3.84 3.04"], "nearest_atoms_of_the_slab": ["Mo 0.00 0.00 0.00", "Mo -0.01 -2.99 0.14", "Mo -2.95 2.89 0.06", "Mo -2.99 -3.05 0.07", "Mo -2.99 -0.16 0.15", "Mo 0.05 3.03 0.17", "N -1.48 1.46 -0.07", "N 1.56 -1.54 0.35", "N -4.57 -1.56 0.42", "N -1.49 -4.58 0.35", "N -4.53 4.46 0.43", "N 1.55 4.49 0.47", "Mo -3.03 -6.11 0.09", "Mo 3.04 -3.05 0.02", "Mo -6.04 -3.05 0.11", "Mo -6.01 -0.04 0.01", "Mo 3.03 2.96 0.01", "Mo 3.05 -0.03 0.10", "Mo 0.00 5.97 0.02", "Mo -6.01 -6.04 0.03", "Mo -5.99 2.96 0.11"]}}, "as_the_other_functionals_relaxed_it": {"rev-vdW-DF2": {"lattice_longer_by_percent": 0.3, "bond_from_its_C_to_Mo_ang": 2.21}, "vdW-DF2": {"lattice_longer_by_percent": 2.9, "binding": "5 of its C are each bonded to 1 Mo of the surface; 2 of its O are each bonded to 1 Mo of the surface.", "bond_from_its_C_to_Mo_ang": 2.29}}, "orbital_levels_from_the_vacuum_eV": {"about": "An empty level within 1.2 eV of the vacuum is left out.", "r²SCAN+rVV10": {"free_adsorbate": {"highest_filled": -6.49, "lowest_empty": -1.35}}}, "runs_below": "They are those on the slab with its adsorbate, and any that ran out of memory. The references' had like inputs, and are left out with their warnings. The first steps were stopped after six on purpose, which the DFT code can call a failure.", "run_times": ["relaxations with a learned potential, and not DFT (123 atoms): 43 s on one shared H100.", "search for poses with the learned potential PET-MAD-S 1.6.0 and D3 (123 atoms): 2,640 s on 16 vCPUs (AMD EPYC).", "r²SCAN+rVV10 first steps from several poses in the DFT code, 3 runs (123 atoms): 731 to 2,803 s each on 8 vCPUs (AMD EPYC, Intel Xeon).", "r²SCAN+rVV10 relaxation, 3 runs (123 atoms): 2,355 to 4,008 s each on 8 vCPUs (Intel Xeon).", "r²SCAN+rVV10 single point, 3 runs (123 atoms): 451 to 962 s each on 16 vCPUs (AMD EPYC, Intel Xeon).", "rev-vdW-DF2 relaxation (123 atoms): 387 s on 8 vCPUs (AMD EPYC).", "rev-vdW-DF2 single point (123 atoms): 83 s on 16 vCPUs (AMD EPYC).", "run in the DFT code that needed more memory: 237 s on 8 vCPUs (AMD EPYC).", "vdW-DF2 relaxation (123 atoms): 878 s on 16 vCPUs (Intel Xeon).", "vdW-DF2 single point (123 atoms): 116 s on 16 vCPUs (AMD EPYC)."]}